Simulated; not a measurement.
{"formula": "BaLaAgS3", "space_group": "Cmcm", "property": "refractive index and optical absorption", "method": {"name": "r²SCAN+rVV10 by independent particles, moved to HSE06's gap, without excitons, local fields, phonons or spin–orbit coupling", "program": "dft", "known_error": "In our tests on 54 crystals with direct gaps over 1.2 eV, it missed the refractive index measured below the gap by 3% on average, while Abbe numbers were about a quarter too high, and absorption near the edge was often only half the measured."}, "notes": ["r²SCAN+rVV10 misplaces the f levels of La, so the transitions from or to them are unreliable.", "The onsets share the error of HSE06's gap. In our tests on 80 compounds of Cu or Ag, HSE06 missed the measured gap by 0.35 eV on average, and was usually too narrow.", "Coordinates of k are in the reciprocal axes of the conventional cell.", "The remaining notes are on the crystal's structure and ground state.", "r²SCAN+rVV10 puts Cu's and Ag's filled d levels too high, so such a compound's gap is typically 0.6 to 1.1 eV too narrow, and can close."], "values": {"refractive_index_at_long_wavelengths": 2.41, "electronic_permittivity": 5.8, "refractive_index_at_589_nm": 2.55, "refractive_index_at_589_nm_by_polarisation": {"along a": 2.59, "along b": 2.51, "along c": 2.54}, "birefringence_at_long_wavelengths": 0.069, "birefringence_at_589_nm": 0.08, "abbe_number": 13, "onset_of_direct_absorption_at_1_per_μm_eV": 3.18, "onset_above_band_gap_eV": 0.51, "onset_of_direct_absorption_at_10_per_μm_eV": 3.88, "direct_absorption_at_589_nm_per_μm": 0, "efficiency_of_an_ideal_solar_cell_0.5_μm_thick_by_direct_absorption_percent": 2.8}, "structure": {"cell": {"a": 4.239, "b": 13.673, "c": 10.716}, "sites": [["Ag", "4c", 0, 0.4719, 0.25], ["Ba", "4c", 0, 0.7474, 0.25], ["La", "4a", 0, 0, 0], ["S", "4c", 0, 0.0796, 0.25], ["S", "8f", 0, 0.3615, 0.0614]], "relaxed_in": "r²SCAN+rVV10", "starting_structure": "a calculated one from the Open Quantum Materials Database"}, "ground_state": {"method": "r²SCAN+rVV10", "program": "dft", "energy_above_hull_meV_per_atom": 0, "magnetic_order": "none"}, "notes_on_the_results": {"notes": ["Every transition is moved up by 0.53 eV, which makes the least direct gap 2.96 eV, as in HSE06. The band gap in HSE06 is 2.67 eV, and without phonons nothing is absorbed between the two.", "The transition across r²SCAN+rVV10's least direct gap, at a point near k = (0, 0.83, 0), is weak: its Kane energy 2|p|²/m is 0.06 eV, as a mean over polarisations (0.00 along a, 0.00 along b and 0.17 along c). That is summed over the 2 transitions within about 0.03 eV of the lowest. The first transition at that point whose mean Kane energy is 1 eV or more lies 0.97 eV higher.", "Some polarisation reaches 1 per μm at 3.14 eV, and at 3.31 eV all of them do, a spread of 0.17 eV. By axis, it is first reached at 3.14 eV along a, 3.18 eV along b and 3.31 eV along c.", "Up to 10 eV, the mean ε₂, smoothed, has peaks of 9.6 at 4.5 eV and 7.2 at 6.2 eV.", "Sunlight (AM1.5G) offers 4.3 mA/cm² above the band gap of 2.67 eV, of which a film 500 nm thick on a mirror, with no reflection at its front, absorbs 1.3 by direct transitions. With only the radiative loss of a perfect absorber with that gap, a film's efficiency would be 2.8%."]}, "run_times": {"this_property": ["HSE06 single point with band energies (12 atoms, 48 k-points, bands at 2 k-points): 35 s on 16 vCPUs (AMD EPYC).", "r²SCAN+rVV10 single point with independent-particle optics, 2 runs (12 atoms, 81 k-points): 35 s (1 k-point for the optics, 56 empty bands) and 10 min (91 empty bands) on 4 vCPUs (AMD EPYC).", "Together these used 54 vCPU-minutes."]}}